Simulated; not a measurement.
{"formula": "LiMg2Ir", "space_group": "Fm-3m", "property": "Bader charges", "method": {"name": "r²SCAN, with Bader's analysis of the density", "program": "our DFT code", "known_error": "In our tests on over 100 crystals, our DFT code's and VASP's mean charges of an element differed by 0.01 e in the median, and by about 0.3 e at most, in perchlorates, where our DFT code's match a calculation with all the electrons."}, "notes": ["A Bader charge is not an oxidation state: in a salt it's usually smaller, and in an alloy it also counts how the atoms share the space.", "Our own script averages the atoms' charges, and gives any maximum of the density on a bond between two like atoms of a non-metal or metalloid to those atoms.", "Electrons between the atoms, as in an electride, count as an atom's unless the density has a maximum there.", "The values leave out spin–orbit coupling."], "structure": {"cell": {"a": 6.315}, "sites": [["Li", "4a", 0, 0, 0], ["Mg", "8c", 0.25, 0.25, 0.25], ["Ir", "4b", 0.5, 0.5, 0.5]], "relaxed_in": "r²SCAN", "starting_structure": "a calculated one from the Open Quantum Materials Database"}, "values": {"mean_charges_e": {"Li": 0.84, "Mg": 1.5, "Ir": -3.83}, "mean_basin_volumes_Å3": {"Li": 3.5, "Mg": 6.4, "Ir": 46.6}}, "ground_state": {"method": "r²SCAN", "program": "our DFT code", "energy_above_hull_meV_per_atom": 0, "magnetic_order": "none"}, "run_times": {"this_property": ["Our DFT code, r²SCAN single point with Bader charges (4 atoms, 15×15×15 k-mesh): 12 s on 4 vCPUs (Intel Xeon)."]}}